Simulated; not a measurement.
{"formula": "LaY4Bi5", "space_group": "Immm", "property": "electric field gradients and quadrupole couplings", "method": {"name": "r²SCAN+rVV10", "program": "dft", "known_error": "In our tests on 74 crystals, 83 quadrupole couplings of various elements lay typically 10% from the measured ones, and within 25% four times in five, though small ones can be far off."}, "notes": ["The gradients are for atoms at rest. Vzz is the tensor's principal value of largest size. A coupling is the size of eQVzz/h, for the isotope's tabulated quadrupole moment Q (Stone, IAEA, INDC(NDS)-0833, 2021, and for Bi arXiv:2503.19488). A site's number counts its element's sites in the structure's order. The gradients are calculated with harder PAW data than usual, which can change the gradients at elements other than Bi by about a tenth.", "Spin–orbit coupling is left out, which can move the gradients at and beside Bi. In our tests it moved some heavy elements' by next to nothing, and Bi's in Bi₂Se₃ by over half."], "caution": "Some of these results are doubtful; see the notes after them.", "values": {"sites": {"La": {"Vzz_1e21_V_per_m2": -3.09, "asymmetry": 0.15, "isotope": "139La", "quadrupole_coupling_size_MHz": 15.4, "highest_NQR_line_MHz": 3.29}, "Y1": {"Vzz_1e21_V_per_m2": 1.24, "asymmetry": 0.07}, "Y2": {"Vzz_1e21_V_per_m2": 0.02}, "Bi1": {"Vzz_1e21_V_per_m2": -14.0, "asymmetry": 0.05, "Vzz_axis": "along b (towards a neighbouring La)", "isotope": "209Bi", "quadrupole_coupling_size_MHz": 143, "highest_NQR_line_MHz": 23.8}, "Bi2": {"Vzz_1e21_V_per_m2": 6.32, "asymmetry": 0.09, "Vzz_axis": "along b (towards a neighbouring Y)", "isotope": "209Bi", "quadrupole_coupling_size_MHz": 64.5, "highest_NQR_line_MHz": 10.7}, "Bi3": {"Vzz_1e21_V_per_m2": 3.08, "asymmetry": 0.08, "Vzz_axis": "along b (towards a neighbouring Y)", "isotope": "209Bi", "quadrupole_coupling_size_MHz": 31.5, "highest_NQR_line_MHz": 5.24}}}, "structure": {"cell": {"a": 4.496, "b": 6.37, "c": 22.485}, "sites": [["La", "2a", 0, 0, 0], ["Y", "4i", 0, 0, 0.2026], ["Y", "4i", 0, 0, 0.3994], ["Bi", "2d", 0.5, 0, 0.5], ["Bi", "4j", 0.5, 0, 0.105], ["Bi", "4j", 0.5, 0, 0.3008]], "relaxed_in": "r²SCAN+rVV10", "starting_structure": "a calculated one from the Alexandria database"}, "ground_state": {"method": "r²SCAN+rVV10", "program": "dft", "energy_above_hull_meV_per_atom": 12, "magnetic_order": "none"}, "notes_on_the_results": {"notes": ["At Bi3, a coarser mesh of k-points changes the gradient by 9%.", "By Löwdin's projections, Bi1's p orbital along the axis of Vzz holds 1.29 electrons, and the two across it 1.32 each on average; Bi2's p orbital along the axis of Vzz holds 1.32 electrons, and the two across it 1.31 each on average; Bi3's p orbital along the axis of Vzz holds 1.33 electrons, and the two across it 1.33 each on average. These counts move charge from anions to cations, so they compare only between sites with like neighbours, and to about 0.03 electron. In our tests an imbalance of under 0.2 electron followed the gradient poorly.", "At La, Y1 and Y2, a coarser mesh of k-points may change the gradient by up to a quarter, or by 0.04 × 10²¹ V/m² where it is small.", "At Y2 the asymmetry comes out as 0.58. Only Vzz is given as a value, and it shows only that the gradient is near zero, since in a metal so small a one may be mostly the k-mesh's noise.", "The remaining notes are on the crystal's structure and ground state.", "Spin–orbit coupling takes the ground state's density of states at the Fermi level from 0.11 to 0.16 per eV per atom."]}, "run_times": {"this_property": ["r²SCAN+rVV10 single point with electric field gradients, 2 runs (10 atoms, 800 eV cutoff): 49 s (560 k-points) and 79 s (1,280 k-points) on 16 vCPUs (AMD EPYC).", "r²SCAN+rVV10 single point (10 atoms, 336 k-points): 21 s on 16 vCPUs (AMD EPYC).", "Together these used 40 vCPU-minutes."]}}